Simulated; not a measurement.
{"subject": "Segregation of Mg in place of Ni to the (110) twin boundary of NiSi (MnP type)", "series": ["Guests in place of Ni at the (110) twin boundary of NiSi (MnP type), in which the guest changes", "Mg in place of Ni at the grain boundaries of NiSi (MnP type), in which the boundary changes"], "method": "Plane-wave PAW r²SCAN, at a cutoff of 480 eV, with no spin–orbit coupling, zero-point energy or entropy. The periodic cell has 144 sites and one guest for every 0.68 nm² of the boundary, 8.3 Å from its images. Its size is fixed, and its second boundary, whose atoms are held, is 12.5 Å away. The learned potential PET-MAD proposed forms at the boundary from 42 starts. r²SCAN relaxed 5 of those forms, mostly the likeliest to be lowest. The perfect crystal, in a cell of 96 sites, was searched likewise. Throughout, the perfect crystal included, the guest replaces one Ni atom. It may prefer another sort of site, which isn't compared here. A guest beside a vacancy wasn't tried, and a large one may lie lower there. Relaxations ran to 0.015 eV/Å, looser than the program's default, on 6 k-points with a Gaussian smearing of 0.25 eV. Each energy is a single point on 36 k-points, at a smearing of 0.15 eV, with a search for lower electronic states, extrapolated to no smearing. In those the program solves a few k-points and interpolates to the rest, which isn't its default, and the search's trials take a coarser mesh. The other cells' meshes are about as dense. The other methods are such single points on r²SCAN's lowest structures, scaled to their own volume of NiSi: PBEsol (360 eV, lengths × 0.9978) and RPBE (360 eV, lengths × 1.0162). Neighbours are an element's atoms up to 1.25 times as far as its nearest. A segregation energy is a form's energy less that of the guest's lowest form in the perfect crystal, so a negative one means that the boundary binds it. Whether the guest would dissolve or precipitate isn't tested.", "known_errors": "In our tests on 6 cases in conducting compounds, twice the area moved the lowest segregation energy by 0.03 eV on average (3% of the mean size, and at most 0.05 eV), and the change in the work of separation by 0.02 eV on average (2% of the mean size, and at most 0.03 eV). Harder searches on other potentials found a form over 0.05 eV lower, in the bulk or at the boundary, in 1 of 20 random cases, and on the faces in 1 of 20. The wider cells were of NiAl, RuAl and TiN, the searches were in those, ZrN and TaN, and neither had a silicide or an antisite.", "lab_check": "Too few measurements could be compared to pass or fail our segregation energies in conducting compounds. Against the only one, a loosely measured free energy in NiAl, r²SCAN bound the guest too strongly, by 438% of the measured size.", "clean_boundary": {"method": "r²SCAN", "crystal": "MnP type", "disorientation_deg": 66.63, "energy_J_m2": 0.647, "excess_volume_A": -0.05, "work_of_separation_J_m2": 3.24, "roomiest_hole_radius_A": 1.94, "roomiest_hole_radius_in_the_bulk_A": 1.93, "repeat_in_coincidence_cells": 1, "found_by": "A search of 999 trials on interatomic potentials, ranked by the learned PET-MAD, varied the grains' slide, the boundary's number of atoms and its repeat, at the crystal's composition. r²SCAN relaxed the lowest candidates, and this is the lowest of those that ended soundly, or the simplest that ties with it."}, "in_the_perfect_crystal": [{"form": "in place of Ni", "r²SCAN": {"site_without_the_guest": {"neighbours": "6 Si at a mean 2.34 Å and 4 Ni at a mean 2.67 Å", "Voronoi_volume_A3": 11.5}, "guest_to_neighbours_A": {"Si": [2.45, 2.52, 2.52, 2.56, 2.56, 2.61], "Ni": [2.58, 2.62, 2.62, 2.73]}, "guest_Voronoi_volume_A3": 13.4, "largest_move_of_the_host_A": 0.23, "guest_Bader_charge_e": 1.59}}], "at_the_boundary": [{"form": "in place of Ni, 1.3 Å from the plane (the roomiest site)", "such_places_per_nm2": 5.88, "r²SCAN": {"site_without_the_guest": {"neighbours": "6 Si at a mean 2.39 Å and 5 Ni at a mean 2.69 Å", "Voronoi_volume_A3": 11.8}, "guest_to_neighbours_A": {"Si": [2.49, 2.5, 2.5, 2.6, 2.64, 2.88], "Ni": [2.6, 2.65, 2.67, 2.69, 2.75]}, "guest_Voronoi_volume_A3": 13.6, "largest_move_of_the_host_A": 0.3, "guest_Bader_charge_e": 1.6, "segregation_energy_eV": -0.86}}, {"form": "in place of Ni, 1.3 Å from the plane", "such_places_per_nm2": 5.88, "r²SCAN": {"site_without_the_guest": {"neighbours": "6 Si at a mean 2.38 Å and 5 Ni at a mean 2.66 Å", "Voronoi_volume_A3": 11.4}, "guest_to_neighbours_A": {"Si": [2.44, 2.53, 2.57, 2.57, 2.64, 2.64], "Ni": [2.52, 2.59, 2.6, 2.72, 2.75]}, "guest_Voronoi_volume_A3": 13.0, "largest_move_of_the_host_A": 0.2, "guest_Bader_charge_e": 1.6, "segregation_energy_eV": -0.53}}, {"form": "in place of Ni, 2.7 Å from the plane", "such_places_per_nm2": 5.88, "r²SCAN": {"site_without_the_guest": {"neighbours": "6 Si at a mean 2.34 Å and 5 Ni at a mean 2.81 Å", "Voronoi_volume_A3": 11.6}, "guest_off_that_site_A": 0.32, "guest_to_neighbours_A": {"Si": [2.46, 2.52, 2.53, 2.54, 2.65, 2.7], "Ni": [2.59, 2.63, 2.64, 2.85, 3.06]}, "guest_Voronoi_volume_A3": 13.7, "largest_move_of_the_host_A": 0.36, "guest_Bader_charge_e": 1.6, "segregation_energy_eV": -0.36}}, {"form": "in place of Ni, 2.9 Å from the plane", "such_places_per_nm2": 5.88, "r²SCAN": {"site_without_the_guest": {"neighbours": "6 Si at a mean 2.34 Å and 5 Ni at a mean 2.79 Å", "Voronoi_volume_A3": 11.5}, "guest_to_neighbours_A": {"Si": [2.45, 2.51, 2.51, 2.57, 2.59, 2.6], "Ni": [2.57, 2.57, 2.62, 2.73, 3.2]}, "guest_Voronoi_volume_A3": 13.2, "largest_move_of_the_host_A": 0.24, "guest_Bader_charge_e": 1.6, "segregation_energy_eV": -0.29}}, {"form": "in place of Ni, on the plane (the tightest site)", "such_places_per_nm2": 5.88, "r²SCAN": {"site_without_the_guest": {"neighbours": "6 Si at a mean 2.32 Å and 5 Ni at a mean 2.78 Å", "Voronoi_volume_A3": 11.2}, "guest_to_neighbours_A": {"Si": [2.46, 2.5, 2.56, 2.57, 2.58, 2.62], "Ni": [2.53, 2.61, 2.63, 2.65]}, "guest_Voronoi_volume_A3": 13.2, "largest_move_of_the_host_A": 0.36, "guest_Bader_charge_e": 1.59, "segregation_energy_eV": 0.01}}], "lowest_form": {"segregation_energy_eV": {"r²SCAN": -0.86, "PBEsol": -0.8, "RPBE": -0.77}, "agreement": "The methods agree on the sign. In r²SCAN, PBEsol and RPBE the boundary binds the guest. They span 0.09 eV, or 10% of the largest."}, "cohesion": {"method": "The cell is parted at a cut whose work is within 3% of the least that was found for the clean boundary, by 13 Å of vacuum, with a dipole correction, and relaxed. The change in the work of separation is the guest's energy on the faces less that in its lowest form at the boundary (Rice and Wang's measure), so a positive one strengthens it and a negative one embrittles it. This is ideal brittle parting, with no plasticity, and it matters only as far as the guest gathers there. r²SCAN relaxed 5 of the potential's forms on the faces.", "lab_check": "Too few measurements could be compared to pass or fail our changes to cohesion in conducting compounds. r²SCAN had the right sign for 0 of 2 guests that mechanical tests find to strengthen NiAl's boundaries, or for 2 of 2 with the guest left where the cut finds it. No other compound was checked.", "doubts": ["Some of these results are doubtful; see the notes after them."], "with_the_guest_in_its_lowest_form_on_or_just_under_either_face": {"form": "0.5 Å beyond the outermost plane of a face that ends in Ni and Si, with one Ni site left empty 2.7 Å away", "r²SCAN": {"site_without_the_guest": {"neighbours": "4 Si at a mean 2.18 Å and 3 Ni at a mean 2.75 Å"}, "guest_off_that_site_A": 2.66, "guest_to_neighbours_A": {"Ni": [2.5, 2.69], "Si": [2.61, 2.78, 2.86]}, "largest_move_of_the_host_A": 0.36, "guest_Bader_charge_e": 1.47, "change_in_work_function_eV": -0.49, "segregation_energy_eV": -3.2}, "change_in_work_of_separation_eV_per_guest": {"r²SCAN": -2.34, "PBEsol": -2.48, "RPBE": -1.95}, "at_this_coverage": {"r²SCAN": {"J_m2": -0.55, "percent_of_the_clean_work": -17.0}}, "agreement": "The methods agree on the sign. In r²SCAN, PBEsol and RPBE it lowers the work of separation of the boundary. They span 0.53 eV, or 21% of the largest."}, "with_the_guest_left_where_that_cut_finds_it": {"form": "0.3 Å beyond the outermost plane of a face that ends in Ni and Si, with one Ni site left empty 2.0 Å away", "r²SCAN": {"site_without_the_guest": {"neighbours": "4 Si at a mean 2.18 Å and 3 Ni at a mean 2.67 Å"}, "guest_off_that_site_A": 2.01, "guest_to_neighbours_A": {"Ni": [2.54, 2.69], "Si": [2.65, 2.9, 2.9, 2.94]}, "largest_move_of_the_host_A": 0.46, "guest_Bader_charge_e": 1.48, "change_in_work_function_eV": -0.59, "segregation_energy_eV": -2.97}, "change_in_work_of_separation_eV_per_guest": {"r²SCAN": -2.1, "PBEsol": -2.25, "RPBE": -1.77}, "at_this_coverage": {"r²SCAN": {"J_m2": -0.49, "percent_of_the_clean_work": -15.3}}, "agreement": "The methods agree on the sign. In r²SCAN, PBEsol and RPBE it lowers the work of this parting, which isn't the easiest. They span 0.48 eV, or 21% of the largest."}, "notes_on_the_results": {"doubts": ["So its faces are metastable, and the value of a guest that disturbs them is unsure by up to about 0.3 eV."]}}, "structure": {"about": "The lowest form at the boundary, relaxed in r²SCAN, in Å, from the guest outwards. The boundary is normal to z.", "cell": [[5.569, 6.108, 0.0], [-5.569, 6.108, 0.0], [0.0, 0.0, 25.082]], "atoms": "Mg 0.00 0.00 0.00; Si -1.64 1.57 1.00; Si -0.59 -2.40 0.37; Si 1.45 1.77 -1.02; Si 2.38 -0.70 -0.76; Ni -2.09 -0.83 1.30; Si -0.61 -0.41 -2.54; Ni 0.63 2.22 1.30; Ni -0.04 -0.02 2.67; Ni 0.70 -2.06 -1.57; Ni -2.08 1.02 -1.49; Si 1.33 -1.77 1.84; Si 2.08 0.72 2.25; Ni 0.06 1.80 -2.88; Si -3.33 -0.69 -0.64; Ni 3.42 -0.83 1.28; Si -1.46 -2.82 -2.00; Si -0.64 3.85 0.28; Si -0.60 2.24 3.26; Ni 2.73 -2.93 -0.07; Ni -2.75 -2.92 -0.03; Ni 3.61 1.07 -1.52; Si -1.50 3.23 -2.01; Si -1.54 -1.49 3.54; Ni -2.77 -1.16 -2.91; Si 2.24 1.09 -3.41; Si -3.48 0.65 2.34; Ni 0.69 -3.98 1.32; Ni 2.84 -1.16 -2.95; Ni 0.72 4.00 -1.59; Si 4.08 1.38 0.89; Ni 0.74 -0.32 -4.38; Ni 0.71 -2.18 4.09; Si 1.26 -4.41 -0.98; Si 1.27 0.07 4.58; Ni -2.10 0.80 4.20; Ni -2.77 2.85 2.65; Ni 2.81 2.87 2.60; Si 1.31 -2.57 -3.83; Si -3.36 1.11 -3.40; Si 1.33 4.42 1.71; Si -0.59 -3.86 3.24; Si -1.48 -1.06 -4.83; Ni 0.05 -4.26 -2.94; Si 1.30 3.51 -3.82; Si -0.55 1.39 -5.19; Ni 3.46 0.80 4.14; Ni -2.05 2.79 -4.27; Si 4.02 -1.48 3.54; Si 5.04 -0.40 -2.40; Ni 0.70 3.94 4.03; Ni 0.01 1.78 5.48; Ni -2.06 -3.32 -4.27; Si 2.21 2.54 4.94; Ni 0.06 6.03 -0.04; Ni 5.51 -0.03 2.64; Ni 0.04 -2.47 -5.75; Ni -2.78 -1.35 5.50; Si -4.33 0.05 4.60; Ni 2.80 -1.34 5.51; Si -0.59 -2.06 5.98; Ni -2.74 0.66 -5.70; Ni 2.83 0.66 -5.71; Si 4.11 -1.05 -4.83; Ni -4.84 -0.33 -4.33; Si 2.20 -3.59 4.98; Si -1.51 0.36 6.41; Ni 0.04 3.64 -5.75; Si 1.34 -0.78 -6.64; Ni 0.70 -0.36 6.84; Ni 0.00 -4.32 5.48; Si -0.54 -4.72 -5.20; Si 2.23 2.91 -6.17; Si -0.59 4.05 5.95; Ni 0.72 1.47 -7.09; Si 2.23 -3.20 -6.17; Ni -2.06 -1.50 -7.07; Si 4.06 0.37 6.39; Ni -2.09 2.63 6.90; Si 1.28 1.92 7.38; Si -1.47 0.72 -7.63; Si -4.24 -0.77 -6.62; Ni -2.10 -3.48 6.89; Ni 3.51 -1.51 -7.07; Si 2.22 -1.75 7.77; Ni -4.88 -0.35 6.84; Ni 0.73 -4.63 -7.10; Si -0.53 -2.92 -7.99; Ni 0.02 -0.70 -8.53; Si 1.28 -4.19 7.39; Si -0.53 3.18 -7.99; Ni 0.02 -2.46 8.27; Si -3.35 -1.75 7.77; Si 4.11 0.72 -7.63; Si -0.56 -0.20 8.75; Ni -2.77 0.52 8.31; Ni 2.80 0.52 8.30; Ni 0.02 3.65 8.26; Ni -2.74 2.44 -8.40; Ni 2.83 2.44 -8.39; Si 2.26 -1.39 -9.03; Si 1.32 1.00 -9.32; Si -1.48 2.23 9.19; Si -3.31 -1.39 -9.02; Ni 0.71 1.51 9.64; Ni -2.08 -1.62 9.67; Si 5.00 -0.20 8.75; Si -1.48 -3.88 9.19; Ni 0.03 5.41 -8.53; Ni -2.08 0.36 -9.95; Si -4.25 1.00 -9.32; Ni 0.76 -2.85 -9.92; Ni 3.49 -1.62 9.67; Ni 0.76 3.26 -9.92; Ni 3.49 0.36 -9.95; Si 1.30 -2.37 10.20; Si -1.39 2.54 -10.28; Ni 0.71 -4.60 9.64; Si 2.25 0.11 10.56; Si -0.59 -1.16 -10.84; Si 1.30 3.74 10.20; Si -1.39 -3.57 -10.28; Ni 0.04 -0.63 10.97; Si -3.32 0.11 10.56; Ni 0.06 1.06 -11.25; Ni -2.76 2.34 11.11; Ni 2.81 2.34 11.11; Si -0.52 1.66 11.60; Ni -2.72 -1.99 -11.26; Ni 2.85 -1.99 -11.26; Si -0.59 4.95 -10.84; Si 2.20 1.89 -11.66; Si -1.46 -2.06 11.90; Ni 0.04 5.48 10.97; Si -3.37 1.89 -11.66; Si 1.40 -0.52 -12.23; Ni 0.06 -5.05 -11.25; Si -0.53 -4.45 11.60; Si -1.46 4.05 11.90; Ni -2.02 0.20 12.49; Ni 0.70 -2.70 12.52; Si -4.17 -0.52 -12.23; Ni 3.54 0.20 12.49; Ni 0.70 3.41 12.52"}, "run_times": ["relaxations with the learned potential PET-MAD, which propose the guest's sites, 3 runs (96 to 144 atoms): 35 to 282 s each on 16 vCPUs (AMD EPYC, Intel Xeon).", "r²SCAN relaxation, 18 runs (96 to 144 atoms): 98 to 889 s each on 8 vCPUs (AMD EPYC, Intel Xeon).", "r²SCAN single point, with a search for lower electronic states, in the DFT code, 2 runs (96 atoms): 336 to 451 s each on 8 vCPUs (AMD EPYC).", "PBEsol stresses of the perfect crystal, for its lattice, in the DFT code (8 atoms): 54 s on 16 vCPUs (AMD EPYC).", "PBEsol single point, with a search for lower electronic states, in the DFT code, 2 runs (96 atoms): 165 to 305 s each on 8 vCPUs (AMD EPYC).", "RPBE stresses of the perfect crystal, for its lattice, in the DFT code (8 atoms): 49 s on 16 vCPUs (AMD EPYC).", "RPBE single point, with a search for lower electronic states, in the DFT code, 2 runs (96 atoms): 156 to 252 s each on 8 vCPUs (AMD EPYC).", "r²SCAN single point, with a search for lower electronic states, in the DFT code, 6 runs (144 atoms): 41 to 66 s each on one H200.", "r²SCAN single point, with a search for lower electronic states, in the DFT code, 2 runs (144 atoms): 37 to 38 s each on one H100.", "PBEsol single point, with a search for lower electronic states, in the DFT code, 4 runs (144 atoms): 21 to 27 s each on one H200.", "PBEsol single point, with a search for lower electronic states, in the DFT code (144 atoms): 23 s on one H100.", "RPBE single point, with a search for lower electronic states, in the DFT code, 4 runs (144 atoms): 23 to 32 s each on one H200.", "RPBE single point, with a search for lower electronic states, in the DFT code (144 atoms): 23 s on one H100.", "r²SCAN single point, with a search for lower electronic states, in the DFT code (144 atoms): 649 s on 16 vCPUs (AMD EPYC)."]}